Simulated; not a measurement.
{"title": "the first reaction of F₂ near the Si–Si dimer bond of (*Si)₂(*SiF)SiF, on Si(100)-(2×1), with one F on each dimer atom (strained by +2%)", "sort": "an etchant's first reaction at a bond", "process": "chemical etching, by neutral molecules or atoms in a vacuum, with no ions, light or solvent", "equation": "the surface + F₂(g) → F (on a further Si50 and a further Si53) + F (on the site's own Si49), with the surface's Si50–Si53 parted", "notation": "A star marks an atom that is bound to the rest of the solid, a dot a dangling bond, and (g) one molecule or atom in the gas.", "surface": "Si(100)-(2×1), with one F on each dimer atom. The slab was stretched by 2% along both directions of its plane, and its held atoms kept their heights.", "molecules": ["F₂, fluorine"], "method": {"slab": "The slab was cut from the bulk crystal, with 7 atomic layers and an H-capped back. The lowest 2 layers and their H are held. For this record DFT relaxed all but the 32 held atoms of the slab's 80 (Si₅₆H₁₆F₈), in a periodic cell of 11.09 by 11.09 Å at 90° (1.23 nm²) that is 25 Å high. The cell's sides and the held atoms' places were set beforehand, with our DFT code, another plane-wave PAW code.", "dft": "Plane-wave PAW DFT in VASP 6.6.1, with a cutoff of 500 eV, a 2×2 mesh of k-points shifted from Γ by 0.5 and 0.5 of a step, Gaussian smearing of 0.01 eV and a dipole correction. Each gas is one molecule in a box, at the same cutoff. The PAW datasets are VASP's F_GW_new, H_GW and Si, whose projectors are applied in real space on slabs. Structures were converged on r²SCAN+rVV10's own forces, to 0.03 eV/Å unless a doubt says otherwise, by our optimiser, in which a learned potential only chooses the next point. Each energy is then a single point from a fresh start, with its total moment held at a whole number. Where a closed shell on a slab had orbitals that polarise easily, or a narrow gap, a start with opposed moments was tried too, and a triplet if that won, if the gap was narrow or, in r²SCAN+rVV10, if one atom had filled and empty levels close together. A molecule with a small gap was tried at other total moments. Other methods began from r²SCAN+rVV10's moments, and on a slab kept an open shell's total. The lowest state is given, and that search can miss a lower one. The values in HSE06-D3(BJ), rev-vdW-DF2 and RPBE are such single points on r²SCAN+rVV10's structures, and not those methods' own minima or saddles. RPBE has no dispersion term, so can put a state that dispersion binds, as it does a large adsorbed molecule, far too high. Short launches in RPBE start each run, seed its spins, and print the charges of r²SCAN+rVV10's orbitals, which they then hold still. Their energies and forces, of which VASP can warn, aren't used. HSE06's exact exchange is on VASP's coarser grid (PRECFOCK = Fast), which by an estimate puts about 1% of such cases off by 0.02 to 0.05 eV, or over 10% of a small value.", "search": "Paths were searched with the potential PET-MAD (PET-MAD-S 1.6, learned from r²SCAN without spin), with D3(BJ) added. From 3 choices of reacting atoms it relaxed 80 poses with the bonds half made, tried to climb from 16 of them to saddles, and drove the bonds from 10 other starts, and found 10 paths, repeats included. The choices were of these sorts: end on; side on. One of the lowest paths was then tried in DFT. A lower path, or another reaction altogether, may exist. Any barrier between the gas and the path's start wasn't searched for in DFT. Beside those counts, a second search from 40 new starts, with another learned potential, offered DFT no further path. Paths that begin after some other reaction were refused.", "zero_point_terms": "They are harmonic, from the vibrations of 10 atoms at and around the reacting bonds, with all the others held. DFT's are from central differences of 0.03 Å, which soften the turning of an X–H, so that a free H₂'s or HF's reads up to about 200i cm⁻¹. "}, "known_errors": ["Where 17 saddles from the same search were set against experiments, mostly for small molecules on silicon and metals, r²SCAN+rVV10's energy from the gas was off by 0.38 eV on average (70% of their mean size), and too low in 16. Against seven measured activation energies of eliminations from silanes, halodisilanes and germanes in the gas, r²SCAN+rVV10 with zero-point terms was off by 0.18 eV on average (8%), and missed our mark on the changes between like reactions (0.28 eV off, or about 100% of their mean size). On those molecules ωB97M-V (7%) and CCSD(T) (5%) met our marks. The highest step of one atom's removal didn't predict the measured activation energies of eight whole etches of Si and SiO₂, and missed our mark. Three of those, all by halogens or their atoms, had a stage for which no path to a stable product was found, and the other five were off by 0.8 eV on average (about 80%). These checks, and any counts of repeated searches, are from calculations in our DFT code, another code. The quickest 26 of 28 steps that were searched afresh in both codes had the same sort of outcome, though in one a search found only a part of the path. Their r²SCAN+rVV10 barriers and other energies differed by a mean 0.018 eV (under 2%), and by at most 0.05 eV but for two reaction energies (0.13 and 0.28 eV), whose searches probably found different products. The other 2 weren't compared.", "In a random 44 steps with a whole barrier, a harder search from another seed moved that by a mean 0.04 eV (3%), and lowered no highest saddle by over 0.05 eV, but in two it found only a barrier 0.3 or 0.5 eV (5 or 48%) higher. Of eight with a partial or stray path, it lowered one by 1.05 eV (75% of those barriers' mean). Of 11 with no barrier, it gave a saddle in one. ", "Energies are electronic ones, extrapolated to no smearing, with no zero-point, thermal or entropy terms and no spin–orbit coupling. They hold for this slab and coverage, and the slab's size wasn't varied for this case.", "Only this bond was searched, so the etchant may react more easily at another. "], "doubts": ["Some of these results are doubtful; see the notes after them."], "reacting_bonds": {"mechanism_searched": "A search for the cleavage of just this bond found no path from the whole etchant and surface. So this one asked only for one F–F bond's parting beside it, and the equation tells what followed.", "how_the_search_began": "side on", "bonds_to_break": ["F81–F82"], "pairs_that_the_search_drew_together": ["Si49–F81", "Si52–F82"], "bonds_free_to_break_or_stay": ["Si49–Si52"]}, "outcome": "No saddle was found, and the barrier is unknown. It's probably small, as the path reached the product from a minimum with no clear hump.", "values": [{"quantity": "barrier", "definition": "No saddle was found, in r²SCAN+rVV10. The other methods didn't test that.", "eV": null}, {"quantity": "adsorption energy", "definition": "The energy of the path's start less that of the reactants apart. It's negative where the gas binds, before it reacts. Only places near the reacting sites were searched.", "eV": {"r²SCAN+rVV10": -0.15, "HSE06-D3(BJ)": -0.05, "rev-vdW-DF2": -0.1, "RPBE": 0.09}, "agreement": "The slab's 3 methods with dispersion agree on the sign, and span 0.10 eV, or 67% of r²SCAN+rVV10's value. RPBE, without dispersion, has the opposite sign to r²SCAN+rVV10.", "zero_point_term_to_add_eV": {"r²SCAN+rVV10": 0.02}}, {"quantity": "reaction energy", "definition": "The energy of the path's end less that of the reactants apart. It's negative where the step releases energy. The product is the minimum in which this path ends, and may not be the lowest.", "eV": {"r²SCAN+rVV10": -6.77, "HSE06-D3(BJ)": -6.44, "rev-vdW-DF2": -6.41, "RPBE": -5.69}, "agreement": "The slab's 3 methods with dispersion agree on the sign, and span 0.36 eV, or 5% of r²SCAN+rVV10's value. RPBE, without dispersion, has the same sign as r²SCAN+rVV10.", "zero_point_term_to_add_eV": {"r²SCAN+rVV10": 0.05}}], "states": {"about": "All of these are r²SCAN+rVV10's, unless a key names another method. An atom's number is its place in the cell, and a bonded neighbour is any atom within about 1.3 times the sum of the covalent radii, which at a saddle can be a mere contact. Energies count from the surface before the step, with any arriving gas far away. A slab's gap and edges are those of the whole thin slab at its k-points, surface states and underside included, so they aren't the material's own. Those points omit Γ, so they can overstate even the slab's gap, and serve only to compare states. Where a molecule has no bound empty level, its LUMO is a state of its box. The dipole is the whole cell's, and is positive where its positive end is on top. Bader's charges are left out where their basins were doubtful, and on a slab with covalent bonds between like atoms, where their signs can mislead. Hirshfeld's are on another scale, and are usually several times smaller. ", "in_order": [{"state": "the surface before the step", "is": "a minimum", "lengths_Å": {"Si49–Si52": 2.43}, "bonded_neighbours_Å": {"Si49": "F73 1.60, Si48 2.37, Si41 2.37, Si52 2.43", "Si52": "F76 1.60, Si44 2.37, Si43 2.37, Si49 2.43"}, "hirshfeld_charges_e": {"Si49": 0.19, "Si52": 0.19}, "gap_eV": {"r²SCAN+rVV10": 1.39, "HSE06-D3(BJ)": 1.84}, "band_edges_from_the_vacuum_eV": {"r²SCAN+rVV10": {"highest_filled": -6.9, "lowest_empty": -5.51}, "HSE06-D3(BJ)": {"highest_filled": -7.25, "lowest_empty": -5.41}}, "dipole_e_Å": -1.02}, {"state": "the arriving gas", "is": "a molecule of F₂", "lengths_Å": {"F81–F82": 1.4}, "bonded_neighbours_Å": {"F81": "F82 1.40", "F82": "F81 1.40"}, "hirshfeld_charges_e": {"F81": 0.0, "F82": 0.0}, "homo_lumo_gap_eV": {"r²SCAN+rVV10": 4.66, "HSE06-D3(BJ)": 7.13}}, {"state": "the path's start", "is": "a minimum", "energy_eV": -0.15, "lengths_Å": {"F81–F82": 1.4, "Si49–F81": 3.31, "Si52–F82": 4.21, "Si49–Si52": 2.44}, "bonded_neighbours_Å": {"Si49": "F73 1.61, Si48 2.37, Si41 2.37, Si52 2.44", "Si52": "F76 1.60, Si43 2.38, Si44 2.38, Si49 2.44", "F81": "F82 1.40", "F82": "F81 1.40"}, "hirshfeld_charges_e": {"Si49": 0.19, "Si52": 0.19, "F81": 0.02, "F82": 0.01}, "gap_eV": {"r²SCAN+rVV10": 1.31, "HSE06-D3(BJ)": 1.84}, "dipole_e_Å": -1.0}, {"state": "the path's end", "is": "a minimum", "energy_eV": -6.77, "lengths_Å": {"F81–F82": 2.71, "Si49–F81": 1.68, "Si52–F82": 4.3, "Si49–Si52": 2.44}, "bonded_neighbours_Å": {"Si49": "F73 1.61, F81 1.68, Si41 2.40, Si52 2.44, Si48 2.63", "Si52": "F76 1.60, Si43 2.36, Si44 2.39, Si49 2.44", "F81": "Si49 1.68", "F82": "Si53 1.78, Si50 1.81"}, "hirshfeld_charges_e": {"Si49": 0.24, "Si52": 0.19, "F81": -0.21, "F82": -0.06}, "gap_eV": {"r²SCAN+rVV10": 1.04, "HSE06-D3(BJ)": 1.46}, "dipole_e_Å": -1.04, "other_bonds_since_the_reactants": "Si50–F82 and Si53–F82 formed, and Si50–Si53 parted"}]}, "structures": {"about": "Positions in Å of the reacting groups and the atoms that hold them, with the vacuum along +z. The minima and saddles are r²SCAN+rVV10's. The slab is periodic in its plane, so two bonded atoms may be printed a cell apart.", "the path's start": "Si41 4.23 6.86 13.65; Si43 4.09 1.45 13.64; Si44 6.87 4.22 13.65; Si48 1.45 4.09 13.63; Si49 3.29 5.02 14.81; Si50 6.08 7.79 14.82; Si52 5.02 3.30 14.82; Si53 7.80 6.07 14.81; F73 2.87 5.40 16.31; F76 5.39 2.90 16.32; F81 4.99 5.50 17.61; F82 6.20 5.35 18.30", "the path's end": "Si41 4.13 6.85 13.64; Si43 4.08 1.44 13.63; Si44 6.82 4.15 13.63; Si48 1.60 4.18 13.74; Si49 3.56 5.13 15.22; Si50 5.73 8.16 14.75; Si52 5.01 3.21 14.88; Si53 8.12 5.74 14.77; F73 2.44 5.29 16.37; F76 5.56 2.70 16.30; F81 4.80 5.68 16.21; F82 6.99 7.00 15.32"}, "notes_on_the_results": {"doubts": ["By the path's end, Si50–Si53 parted too. The search didn't ask for that, and the energies include it."]}, "run_times": ["r²SCAN+rVV10 relaxation in VASP, with the learned potential PET-MAD choosing the steps (80 atoms): 640 s on 16 vCPUs (AMD EPYC).", "r²SCAN+rVV10 single point in VASP, after a rough start in RPBE, 7 runs (80 to 82 atoms): 231 to 347 s each on 32 vCPUs (AMD EPYC, Intel Xeon).", "search for the step's paths with the learned potential PET-MAD and D3(BJ), 2 runs (82 atoms): 406 to 3,366 s each on 16 vCPUs (AMD EPYC, Intel Xeon).", "starts for a second search with the learned potential PET-MAD and D3(BJ), 2 runs (82 atoms): 336 to 393 s each on 8 vCPUs (AMD EPYC).", "searches for saddles and their ends with a learned potential, and not DFT, 2 runs (82 atoms): 106 to 175 s each on one shared H100.", "search for the lowest product with the learned potential PET-MAD and D3(BJ) (82 atoms): 230 s on 16 vCPUs (Intel Xeon).", "r²SCAN+rVV10 relaxation in VASP, with the learned potential PET-MAD choosing the steps, 4 runs (80 to 82 atoms): 342 to 550 s each on 32 vCPUs (AMD EPYC, Intel Xeon).", "r²SCAN+rVV10 relaxation of a molecule in VASP, with the learned potential PET-MAD choosing the steps (2 atoms): 123 s on 8 vCPUs (AMD EPYC).", "r²SCAN+rVV10 single point of a molecule in VASP, after a rough start in RPBE (2 atoms): 95 s on 8 vCPUs (AMD EPYC).", "rev-vdW-DF2 single point of a molecule in VASP, after a rough start in RPBE (2 atoms): 82 s on 8 vCPUs (AMD EPYC).", "RPBE single point of a molecule in VASP, after a rough start in RPBE (2 atoms): 48 s on 8 vCPUs (AMD EPYC).", "HSE06-D3(BJ) single point of a molecule in VASP, after a rough start in RPBE (2 atoms): 30 s on 8 vCPUs (AMD EPYC).", "rev-vdW-DF2 single point in VASP, after a rough start in RPBE, 5 runs (80 to 82 atoms): 162 to 359 s each on 16 vCPUs (AMD EPYC).", "RPBE single point in VASP, after a rough start in RPBE, 5 runs (80 to 82 atoms): 149 to 274 s each on 16 vCPUs (AMD EPYC).", "HSE06-D3(BJ) single point in VASP, after a rough start in RPBE, 5 runs (80 to 82 atoms): 465 to 1,173 s each on 32 vCPUs (AMD EPYC, Intel Xeon).", "r²SCAN+rVV10 force constants by finite differences in VASP, 5 runs (80 to 82 atoms): 2,437 to 7,177 s each on 32 vCPUs (AMD EPYC, Intel Xeon).", "r²SCAN+rVV10 force constants by finite differences in VASP (2 atoms): 323 s on 8 vCPUs (AMD EPYC).", "r²SCAN+rVV10 search for saddles and their ends in VASP, with the learned potential PET-MAD choosing the steps (82 atoms): 16,060 s on 32 vCPUs (AMD EPYC).", "search for open lines to the bond with the learned potential PET-MAD and D3(BJ) (82 atoms): 553 s on 16 vCPUs (AMD EPYC).", "search for an intact product with the learned potential PET-MAD and D3(BJ) (82 atoms): 164 s on 16 vCPUs (Intel Xeon)."]}